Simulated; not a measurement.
{"material": "amorphous Pb₃₈Nb₃₂Bi₃₀ oxide", "family": "optical oxide films and glasses", "design": {"base": "Bi", "second": "Nb", "second_percent": 32, "third": "Pb", "third_percent": 38, "fourth": null, "fourth_percent": 0}, "nominal_atomic_percent": {"Bi": 11.41, "Nb": 12.17, "O": 61.98, "Pb": 14.45}, "method": "One cell of this glass, which learned potentials quenched from the melt and DFT then relaxed. One cell's values scatter about the glass's. Springs kept the hot anions from pairing. So fast a quench leaves more disorder than a real glass has, and the composition may really crystallise or unmix. VASP then calculated the cells in r²SCAN+rVV10 at one k-point, without spin. A cell counts as relaxed if no force is over 0.15 eV/Å. A learned potential proposes how the ions follow a strain or a field, and directions in which it slides are pinned. That can leave one cell's modulus a fifth too high. The moduli are Voigt's averages, an upper bound. Neighbours are counted within 1.32 times the cation's usual distance to its three nearest anions, and their means are over the cations. The mean bond length averages each kind of bond's median. The formation energy is from the elements' crystals and molecules, whose runs had their own cutoff and k-meshes, with no correction. The electrons' responses are plain r²SCAN's. The spectrum is of independent electrons on a finer mesh, with the empty bands raised by HSE06's shift. Tauc's line is fitted where α is 30,000 to 200,000 per cm, and no gap is given where it ends well below the cells' lowest transitions. The index is at 633 nm, from ε∞ in a finite field, with that spectrum's dispersion.", "check_against_measurements": {"summary": "Against measurements on dense films and bulk glasses of oxides and oxynitrides, this method's mean error, and its root-mean-square error in a change, were: density 1% low and 5% (45 cases); Young's modulus 18% low and 21% (29 cases); index 1% high and 3% (34 cases); dielectric constant κ 3% low and 37% (76 cases); Tauc gap 13% low and 23% (31 cases, and 1 with no value). Over amorphous materials of all sorts, they were 1% high and 2% for 50 bond lengths, and 1% high and 13% for 53 coordination numbers. No formation energy or thermal conductivity was compared.", "properties": {"density": {"bar": "met", "least_change_taken_as_resolved": "12%"}, "Young's modulus": {"bar": "missed, with an error in a change of 21% (23% among films), against a bar of 11% and 64% for predicting no change", "least_change_taken_as_resolved": "26%"}, "refractive index": {"bar": "missed, with an error in a change of 4.1% among films, against a bar of 3.5% and 19% for predicting no change", "least_change_taken_as_resolved": "7%"}, "dielectric constant κ": {"bar": "missed, with an error in a change of 37% (45% among films), against a bar of 15% and 90% for predicting no change", "least_change_taken_as_resolved": "57%"}, "Tauc gap": {"bar": "missed, with an error in a change of 23%, against a bar of 9% and 39% for predicting no change", "least_change_taken_as_resolved": "26%"}, "mean bond length": {"bar": "missed, with an error in a change of 2.7% among films, against a bar of 2% and 22% for predicting no change", "least_change_taken_as_resolved": "4%"}, "mean coordination number": {"bar": "missed, with an error in a change of 13% (15% among films), against a bar of 10% and 69% for predicting no change", "least_change_taken_as_resolved": "17%"}}}, "atoms_in_the_cell": {"Bi": 12, "Nb": 12, "O": 63, "Pb": 15}, "density_g_per_cm3": 7.162, "youngs_modulus_gpa": 39.573, "mean_coordination": 4.974, "mean_bond_length_angstrom": 2.238, "formation_energy_ev_per_atom": -1.955, "bulk_modulus_gpa": 32.352, "shear_modulus_gpa": 15.266, "hse06_gap_between_levels_at_gamma_ev": 3.552, "failures": ["It gave no response to a field. The electrons didn't reach self-consistency."], "structure_from_the_learned_potential": {"cubic_cell_side_angstrom": 12.358, "positions_angstrom": {"Bi": [[6.132, 4.831, 3.668], [7.893, 11.161, 6.395], [3.706, 7.684, 1.655], [10.378, 0.55, 9.092], [3.531, 11.681, 1.675], [8.194, 2.828, 6.545], [2.953, 2.898, 1.683], [10.504, 6.621, 2.448], [8.497, 9.357, 9.329], [6.557, 0.935, 9.278], [10.901, 10.15, 4.239], [10.787, 7.408, 11.355]], "Nb": [[4.958, 3.948, 7.877], [10.192, 7.908, 6.579], [0.432, 3.25, 10.248], [7.316, 6.724, 6.789], [5.872, 10.208, 11.691], [4.533, 8.83, 5.345], [4.503, 4.551, 11.466], [2.756, 4.29, 4.719], [1.048, 0.917, 4.171], [7.183, 6.811, 0.297], [10.806, 3.414, 0.996], [0.361, 9.064, 1.441]], "O": [[8.291, 6.868, 1.849], [9.779, 8.143, 4.301], [9.265, 3.617, 0.033], [8.065, 8.464, 6.484], [1.662, 0.667, 2.413], [2.907, 3.56, 11.309], [0.135, 3.215, 12.302], [11.847, 10.694, 1.193], [10.85, 1.6, 1.426], [7.081, 6.386, 4.75], [9.136, 11.15, 8.334], [1.372, 3.649, 8.571], [11.788, 7.069, 6.2], [3.662, 0.706, 8.44], [4.48, 8.431, 3.501], [9.095, 11.117, 4.238], [0.038, 7.827, 2.879], [1.03, 2.762, 4.698], [7.938, 0.854, 5.821], [6.81, 8.456, 11.786], [5.716, 6.956, 1.473], [4.366, 5.295, 4.69], [0.881, 8.187, 12.209], [10.414, 0.01, 11.084], [6.717, 3.149, 4.843], [6.967, 6.896, 8.649], [11.121, 2.814, 9.707], [10.111, 8.108, 8.425], [11.704, 0.154, 4.346], [1.779, 5.21, 6.05], [3.738, 3.137, 6.584], [2.849, 8.922, 5.99], [2.07, 9.488, 2.039], [10.7, 9.737, 6.273], [9.851, 9.376, 10.939], [3.959, 6.242, 11.168], [3.889, 5.478, 8.307], [4.053, 1.281, 1.019], [6.309, 4.871, 7.063], [5.384, 10.441, 5.579], [6.325, 11.7, 7.952], [2.514, 11.529, 12.178], [10.67, 8.212, 0.971], [10.082, 2.545, 5.465], [10.616, 3.989, 2.782], [4.519, 4.23, 1.0], [11.327, 5.563, 0.651], [5.3, 3.67, 9.815], [6.09, 2.248, 7.657], [7.435, 10.973, 10.944], [0.493, 5.217, 10.489], [4.713, 10.59, 10.279], [5.626, 11.291, 0.76], [6.576, 5.199, 11.81], [1.224, 1.481, 10.228], [2.237, 0.17, 5.287], [1.964, 5.062, 3.296], [8.838, 6.523, 11.465], [3.699, 2.758, 3.732], [8.536, 1.572, 8.858], [9.08, 6.1, 6.678], [5.393, 7.656, 6.568], [4.165, 9.071, 0.126]], "Pb": [[2.541, 9.628, 11.042], [5.086, 1.54, 5.341], [1.295, 7.303, 4.888], [7.641, 8.353, 3.668], [3.385, 1.109, 10.829], [1.19, 5.565, 0.178], [4.181, 11.012, 7.904], [9.492, 1.07, 3.756], [4.834, 7.433, 8.957], [8.394, 4.469, 10.53], [1.553, 5.825, 8.297], [9.39, 10.955, 0.105], [0.058, 0.431, 0.178], [1.857, 1.623, 7.524], [11.456, 4.151, 4.942]]}}, "structure_relaxed_by_dft": {"cubic_cell_side_angstrom": 12.152, "positions_angstrom": {"Bi": [[6.081, 4.738, 3.468], [7.775, 10.902, 6.251], [3.677, 7.467, 1.571], [10.259, 0.544, 8.925], [3.473, 11.387, 1.706], [8.06, 2.798, 6.492], [2.859, 2.776, 1.65], [10.342, 6.483, 2.485], [8.358, 9.198, 9.217], [6.451, 0.842, 9.205], [10.727, 10.004, 4.126], [10.692, 7.278, 11.109]], "Nb": [[4.838, 3.84, 7.746], [10.084, 7.782, 6.501], [0.349, 3.275, 10.062], [7.23, 6.565, 6.661], [5.78, 10.08, 11.529], [4.531, 8.73, 5.246], [4.372, 4.483, 11.279], [2.718, 4.197, 4.623], [1.014, 0.841, 4.17], [7.128, 6.659, 0.189], [10.488, 3.361, 0.97], [0.348, 8.944, 1.415]], "O": [[8.211, 6.673, 1.775], [9.608, 7.99, 4.227], [8.936, 3.5, 0.007], [7.976, 8.332, 6.473], [1.651, 0.614, 2.419], [2.724, 3.547, 11.164], [0.054, 3.151, 12.1], [11.617, 10.576, 1.233], [10.591, 1.544, 1.425], [6.979, 6.305, 4.624], [9.033, 10.985, 8.23], [1.322, 3.685, 8.412], [11.71, 7.015, 6.067], [3.599, 0.772, 8.275], [4.426, 8.296, 3.426], [8.862, 10.888, 4.046], [0.088, 7.705, 2.853], [1.009, 2.679, 4.688], [7.722, 0.837, 5.706], [6.706, 8.312, 11.499], [5.702, 6.823, 1.472], [4.293, 5.245, 4.472], [0.889, 8.09, 11.965], [10.281, 0.052, 10.946], [6.651, 3.076, 4.711], [6.927, 6.679, 8.543], [10.804, 2.934, 9.514], [10.033, 7.906, 8.355], [11.442, 0.127, 4.309], [1.804, 5.162, 5.969], [3.628, 3.105, 6.454], [2.864, 8.915, 5.905], [2.065, 9.345, 2.028], [10.499, 9.634, 6.194], [9.759, 9.263, 10.784], [3.816, 6.2, 11.089], [3.869, 5.421, 8.273], [4.02, 1.198, 0.966], [6.196, 4.758, 6.909], [5.453, 10.318, 5.414], [6.231, 11.412, 7.845], [2.409, 11.269, 11.997], [10.528, 8.087, 0.979], [9.958, 2.441, 5.44], [10.291, 3.899, 2.768], [4.446, 4.151, 1.003], [11.05, 5.426, 0.628], [5.121, 3.489, 9.693], [5.973, 2.177, 7.532], [7.336, 10.851, 10.736], [0.428, 5.232, 10.335], [4.61, 10.641, 10.183], [5.655, 11.039, 0.9], [6.429, 5.108, 11.504], [1.065, 1.466, 9.955], [2.162, 0.009, 5.262], [1.826, 4.915, 3.205], [8.72, 6.398, 11.164], [3.634, 2.654, 3.674], [8.397, 1.571, 8.727], [9.009, 5.956, 6.517], [5.34, 7.546, 6.498], [4.114, 8.936, 0.089]], "Pb": [[2.482, 9.442, 10.759], [5.126, 1.409, 5.265], [1.417, 7.245, 4.749], [7.491, 8.253, 3.463], [3.274, 1.067, 10.65], [1.168, 5.427, 0.261], [4.048, 10.85, 7.768], [9.24, 1.103, 3.654], [4.839, 7.35, 8.891], [8.292, 4.31, 10.183], [1.541, 5.866, 8.157], [9.253, 10.807, 0.196], [0.082, 0.481, 0.173], [1.736, 1.631, 7.397], [11.244, 4.115, 4.93]]}}, "run_times": ["melt and quench on the learned potential PET-MAD-S 1.6 (with VASP's single points, to correct its pressure), 6 runs (101 to 102 atoms): 4,554 to 9,589 s each on 4 vCPUs (AMD EPYC, Intel Xeon).", "r²SCAN+rVV10 relaxation in VASP, 6 runs (101 to 102 atoms): 917 to 3,108 s each on 16 vCPUs (AMD EPYC, Intel Xeon).", "r²SCAN response to a field in VASP, with no result: 20,290 s on 16 vCPUs (AMD EPYC).", "r²SCAN+rVV10 elastic constants in VASP, 6 runs (101 to 102 atoms): 1,382 to 2,046 s each on 16 vCPUs (AMD EPYC, Intel Xeon).", "HSE06 levels in VASP, 4 runs (101 to 102 atoms): 337 to 586 s each on 16 vCPUs (AMD EPYC, Intel Xeon).", "r²SCAN optical spectrum in VASP, 4 runs (101 to 102 atoms): 1,023 to 1,233 s each on 16 vCPUs (AMD EPYC).", "r²SCAN response to a field in VASP, 3 runs (101 to 102 atoms): 2,780 to 15,254 s each on 16 vCPUs (AMD EPYC).", "a step, with no result, 2 runs: 8,698 to 10,528 s each on 16 vCPUs (AMD EPYC).", "r²SCAN+rVV10 force constants in VASP (102 atoms): 1,048 s on 16 vCPUs (Intel Xeon)."]}